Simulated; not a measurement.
{"formula": "C18H34Ge4S2", "space_group": "P-1", "property": "orbital make-up of the electronic states", "method": {"name": "r²SCAN+rVV10, with Löwdin's projections of the states", "program": "our DFT code", "known_error": "In our tests on 61 crystals, our DFT code and VASP agreed within 0.05 eV on a centre and 1 point on a share nine times in ten, but another choice of orbitals often changes a share by 10 to 60% of itself, and typically moves a centre by 0.1 eV, or by 0.3 for an early metal's d and 0.7 for a metal's p."}, "notes": ["Our DFT code projects the states on free atoms' orbitals, made orthogonal by Löwdin's method, and our own script averages over energy, so counts and shares are approximate.", "A shell's centre is the mean energy of the middle 80% of its filled states, over all its element's atoms, and its marks are the means around their 10% and 90% points. Its count includes its share of the bonds, so a formally empty shell has one too.", "The shares of the highest filled and the lowest empty state are means over any states that are degenerate with them. Those within 0.3 eV can differ, since a flatter band nearby can outweigh that state.", "The rest of the states lies in shells that aren't named, such as most elements' outer s, or in no orbital, as between the atoms.", "The remaining notes are on the crystal's structure and ground state.", "In a crystal of molecules, the gap in r²SCAN+rVV10 was typically 35 to 45% narrower than by G₀W₀ in our tests."], "structure": {"cell": {"a": 6.633, "b": 8.369, "c": 12.243, "alpha": 92.22, "beta": 95.35, "gamma": 111.97}, "sites": [["Ge", "2i", 0.2074, 0.4632, 0.2443], ["Ge", "2i", 0.2599, 0.7429, 0.3306], ["C", "2i", 0.0497, 0.7333, 0.4348], ["C", "2i", 0.0692, 0.9822, 0.0424], ["C", "2i", 0.1058, 0.6724, 0.793], ["C", "2i", 0.2134, 0.8714, 0.2082], ["C", "2i", 0.2946, 0.0405, 0.0583], ["C", "2i", 0.3375, 0.3348, 0.3383], ["C", "2i", 0.3409, 0.5053, 0.1073], ["C", "2i", 0.3742, 0.9769, 0.1508], ["C", "2i", 0.439, 0.1206, 0.6067], ["H", "2i", 0.0598, 0.8629, 0.4599], ["H", "2i", 0.1164, 0.3429, 0.6032], ["H", "2i", 0.083, 0.6723, 0.5078], ["H", "2i", 0.1254, 0.7812, 0.851], ["H", "2i", 0.1889, 0.5951, 0.8322], ["H", "2i", 0.1839, 0.7223, 0.7202], ["H", "2i", 0.2669, 0.5769, 0.0556], ["H", "2i", 0.2605, 0.3123, 0.4142], ["H", "2i", 0.3123, 0.2104, 0.2959], ["H", "2i", 0.3245, 0.1286, 0.6631], ["H", "2i", 0.3141, 0.3822, 0.063], ["H", "2i", 0.3989, 0.1265, 0.0048], ["H", "2i", 0.4001, 0.1669, 0.5286], ["H", "2i", 0.419, -0.0143, 0.5929], ["H", "2i", 0.4534, 0.9912, 0.8246], ["H", "2i", 0.4833, 0.4205, 0.8769], ["H", "2i", 0.487, 0.5929, 0.6409], ["S", "2i", 0.0392, 0.1502, 0.8546]], "relaxed_in": "r²SCAN+rVV10", "starting_structure": "a measured one from the Crystallography Open Database"}, "values": {"filled_shells": {"Ge 4s": {"electrons_per_atom": 1.1, "centre_eV": -8.83, "lower_mark_eV": -13.7, "upper_mark_eV": -5.9}, "Ge 4p": {"electrons_per_atom": 2.2, "centre_eV": -3.69, "lower_mark_eV": null, "upper_mark_eV": -1.2}, "C 2p": {"electrons_per_atom": 3.4, "centre_eV": -4.79, "lower_mark_eV": -8.9, "upper_mark_eV": -1.9}, "H 1s": {"electrons_per_atom": 0.6, "centre_eV": -5.15, "lower_mark_eV": -6.9, "upper_mark_eV": -3.6}, "S 3p": {"electrons_per_atom": 3.9, "centre_eV": -4.01, "lower_mark_eV": -8.9, "upper_mark_eV": -1.5}}, "shares_within_0.3_eV_of_the_valence_band_top_percent": {"C 2p": 85, "Ge 4p": 9, "S 3p": 2, "H 1s": 1, "Ge 4s": 1, "the rest": 2}, "shares_within_0.3_eV_of_the_conduction_band_bottom_percent": {"C 2p": 71, "S 3p": 18, "Ge 4p": 2, "H 1s": 2, "Ge 4s": 1, "the rest": 6}, "shares_of_the_highest_filled_state_percent": {"C 2p": 83, "Ge 4p": 10, "S 3p": 2, "H 1s": 1, "Ge 4s": 1, "the rest": 2}, "shares_of_the_lowest_empty_state_percent": {"C 2p": 69, "S 3p": 19, "Ge 4p": 3, "H 1s": 1, "Ge 4s": 1, "the rest": 6}}, "ground_state": {"method": "r²SCAN+rVV10", "program": "our DFT code", "energy_above_hull_meV_per_atom": 136, "magnetic_order": "none"}, "notes_on_the_results": {"notes": ["Part of Ge 4p lies far down, among the s bands, which pull its lower mark down to −11.5 eV, so that isn't given as a value.", "Energies are from the valence-band top, and states are counted down to −12 eV, or −17 for Ge 4s, Ge 4p, C 2p and S 3p. A shell may have gaps between its marks, so its centre is a mean and needn't be a level. Weight in a distant band can pull a mark far out, and the centre too.", "The remaining notes are on the crystal's structure and ground state.", "Its volume ends 5% smaller than in the measured structure from which it began. The calculation leaves out thermal and zero-point expansion."]}, "run_times": {"this_property": ["Our DFT code, r²SCAN+rVV10 single point with density of states (58 atoms, 48 k-points, 315-point k-mesh for the density of states): 2.2 min on 16 vCPUs (AMD EPYC)."]}}